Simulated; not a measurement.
{"subject": "A step of wet etching: the Sn–O bond of Sn(OH)₃–OSn(OH)₃, attacked in water by H₃PO₄, with 1 further water molecule", "context": "The cluster is a free molecule that stands for one site of SnO₂, with no lattice to hold it. A metal starts with at most four neighbours here, fewer than it has in many solids, and so may react far more easily than its film. Its levels include its uptake of water, which is taken to be fast, so they aren't like for like with a nonmetal's. It can take up only the case's own few waters, which it shares with any second metal, so it may still have too few. The etchant is met in hot phosphoric acid. Clusters and etchants are crossed systematically, so this needn't be a workable etch, and one step's rate isn't a film's etch rate.", "cluster_smiles": "[OH][Sn]([OH])([OH])[O:2][Sn:1]([OH])([OH])[OH]", "etchant_smiles": "[OH:3]P(O)(O)=O", "numbered_atoms": "1 is the centre, 2 leaves it, and 3 or an atom like it attacks. Protons on N, O, S and halogens are free to move, so the names are of the starting forms.", "total_charge": 0, "method": {"search": "A learned potential (OrbMol-v2), with a correction for the solvent that we fitted to DFT, searched at random for the complexes, intermediates and saddles, with protons passing directly or by way of the other molecules. It kept only paths on which the named etchant breaks the named bond, though a water may bind the centre too, and which leave the cluster's other bonds whole. So an attack by another of the molecules, on another bond or on a capping group may be faster. It also left out structures with a further bridge to a metal, which can be much lower. Most of that search ran on a quicker network that we taught to copy the potential, which then refined the lowest. A second search tried more of the waters on each metal, and other ways of sharing them and their protons, at the minima and saddles of the likelier paths, and a third did so again at those that then seemed to decide the barrier. DFT converged those that seemed clearly lower, and ωB97M-V chose among them. B3LYP-D4 binds each of a metal's ligands about 10 kJ/mol more weakly than ωB97M-V. That, and its liking for H₃O⁺, were then allowed for in choosing those forms, the paths and the side wells. All structures are closed shells, so no path by way of radicals, or of the solid's own electrons and holes, was searched.", "structures_and_vibrations": "B3LYP-D4 in PySCF, in a C-PCM continuum of water with SMD's radii (but at least 2 Å for metals), then converged the lowest candidates, followed each saddle downhill to both its ends by relaxations in short steps, and gave the vibrations, by differences of its forces. Its basis is def2-SVP on H to F, and def2-TZVP on heavier atoms without the main groups' f functions, with diffuse functions on N, chalcogens and halogens. Every structure, vibration and energy here is from DFT or beyond. ", "energies": "Final energies are single points by PySCF, in the def2-TZVPD basis with density fitting, in SMD's continuum of water at 25 °C, with SMD18's radii for Br and I and at least 2 Å for each metal. Elements past Kr have def2's scalar-relativistic core potentials, and there is no other relativity, no spin–orbit coupling and no counterpoise correction. The second continuum is C-PCM, with 1.2 times the van der Waals radii (1.32 Å for H, and at least 2.4 Å for metals) and no surface tensions. The values in a vacuum are on the same structures. There most ions with two or more negative charges don't bind their last electrons, which only the basis holds in. CCSD(T) is a composite estimate of its basis limit in a vacuum, with ωB97M-V's solvation energy added: Hartree–Fock in quadruple zeta, MP2's correlation extrapolated from triple and quadruple zeta (both by PySCF), and Psi4's DLPNO-CCSD(T) less its local MP2 in triple zeta, with its normal cut-offs, but for a tight one on pairs and looser ones on triples. The bases are jun-cc-pV(n+d)Z for H, B to F and Al to Cl, cc-pwCVnZ for the d block, and aug-cc-pwCVnZ less its highest diffuse shell for the heavier p block, with core potentials from Cu on. The d block's outer cores and the heavier p block's d shells are correlated, and other cores are frozen. On 14 small reactions of ours, the local approximation was 0.014 eV (0.6% of their mean size) from canonical CCSD(T) on average, and at most 0.04 eV (3%), and bound every complex a little too weakly.", "charges_and_bond_orders": "Charges, Wiberg's bond orders (both in intrinsic atomic orbitals) and frontier levels are ωB97M-V's in SMD. Atoms are numbered by their lines in that point's own structure, and angles are in degrees.", "free_energies": "A free energy adds to each method's energy the zero-point and thermal terms of a rigid rotor and harmonic oscillator, with Grimme's free-rotor entropy for soft modes, at 1 mol/L. Each state is the lowest arrangement that was found for it, with no symmetry number or entropy of conformers, so values are for one bond. Changes of conformer and of hydrogen bonds, the moves of protons away from an intermediate's centre or within the reactants' and products' complexes, and a metal's uptake of water are all taken to be fast.", "barriers_and_rates": "The barrier is the largest rise in free energy along the path, from the separate reactants, their complex, or any intermediate that is reached before that rise's top. B3LYP-D4, with estimated thermal terms, judges which minima off the path are so reached. But where such a minimum seemed deep enough to raise the barrier, and its way in lay within about 30 kJ/mol of that top, ωB97M-V at 25 °C settles it for all methods. Every method's barrier is along the path that is lowest by ωB97M-V, which needn't be its own lowest. Rates are Eyring's, with no tunnelling or recrossing. The continuum is that of pure water at 25 °C at every temperature, which is a rough stand-in for a hot or concentrated bath, and its own entropy is counted in the energy. Bringing molecules together costs a gas's entropy here, so a barrier from the separate reactants probably grows too fast with temperature, by roughly 15 kJ/mol in 100 K, and these rates give no reliable activation energy."}, "known_errors": "These calculations missed their check against measurements, in every method. On 31 measured rates of molecules in water, ωB97M-V's barriers are 13 kJ/mol (17%) off on average, which is over a hundredfold in rate. It orders 49 of 53 clearly different pairs of molecules' rates rightly, but its differences are about as far off as the measured ones are large. Against 19 etch rates of Si, Ge and their compounds, each taken as one site's barrier, it's 27 kJ/mol (30%) off, and orders only 16 of 21 clear pairs rightly, so it doesn't predict selectivities. Its 22 activation energies are 30 kJ/mol (51%) too low on average. No molecule tested an oxidation, fluoride's attack on Si, or any bond of Si or Ge but Si–O, and nothing tested HfO₂, ZrO₂, a low-k film or any III–V compound but AlN. For metals, ωB97M-V's barriers are 15 kJ/mol (29%) too low on average for eight exchanges on dissolved Al and Ga. Against nine etch rates of metals' oxides they are 44 (54%) too low, and order only 8 of 14 clear pairs rightly. In our own tests, three new searches in place of the one, with an earlier and less thorough way of following them up, moved 102 barriers by 4 kJ/mol (6%) on average, 13 of them by over 10, and by at most 26. Converging and vibrating the structures again in a triple-zeta basis on every atom moved 21 smaller cases' barriers by 1.2 kJ/mol (1.4%) on average, and by at most 4. The forces leave out the grid's response. Adding it, on a finer grid, moved 34 structures' free energies by 0.3 kJ/mol on average (0.4% of a typical barrier), and by at most 3.", "separate_reactants": {"about": "The zero of every level is the cluster alone at 1 mol/L, and the etchant together with its waters at 1 mol/L, each in the continuum. Its metal has taken up no more water there, so the other levels include any that it then binds.", "cluster": {"centre": "Sn6", "centre's_charge": 2.04, "centre's_neighbours": [{"atoms": "Sn6–O5", "group": "O(Sn), which leaves", "length_ang": 1.967, "bond_order": 0.71, "charge": -1.03, "hydrogen_bonds_accepted": 0}, {"atoms": "Sn6–O7", "group": "OH", "length_ang": 1.975, "bond_order": 0.72, "charge": -0.91, "hydrogen_bonds_accepted": 0, "angle_from_the_leaving_atom": 105}, {"atoms": "Sn6–O8", "group": "OH", "length_ang": 1.995, "bond_order": 0.66, "charge": -0.9, "hydrogen_bonds_accepted": 1, "angle_from_the_leaving_atom": 103}, {"atoms": "Sn6–O9", "group": "OH", "length_ang": 1.979, "bond_order": 0.71, "charge": -0.91, "hydrogen_bonds_accepted": 0, "angle_from_the_leaving_atom": 114}], "highest_filled_eV": -11.376, "lowest_empty_eV": -0.592}, "etchant_with_its_waters": {"molecules": "H₃PO₄ + H₂O", "highest_filled_eV": -11.222}}, "mechanism": "binding first: the metal takes a new group, beside its waters or in place of one, and the bond breaks afterwards", "lowest_path_found": [{"point": "the reactants' complex", "molecules": "Sn₂H₈O₈ + H₃PO₄", "free_energy_at_25_C_kJ_per_mol": {"ωB97M-V": -23.5, "PBE0-D3(BJ)": -27.0, "r²SCAN-D4": -35.4, "LC-ωPBE-D3(BJ)": -24.7, "ωB97M-V in C-PCM": -13.8}, "energy_without_thermal_terms_by_ωB97M-V_kJ_per_mol": -103.5, "centre": "Sn6", "centre's_charge": 2.03, "centre's_neighbours": [{"atoms": "Sn6–O5", "group": "O(Sn), which leaves", "length_ang": 1.985, "bond_order": 0.67, "charge": -1.0, "hydrogen_bonds_accepted": 1}, {"atoms": "Sn6–O7", "group": "OH", "length_ang": 1.971, "bond_order": 0.74, "charge": -0.9, "hydrogen_bonds_accepted": 0, "angle_from_the_leaving_atom": 113}, {"atoms": "Sn6–O8", "group": "OH", "length_ang": 1.999, "bond_order": 0.64, "charge": -0.87, "hydrogen_bonds_accepted": 1, "angle_from_the_leaving_atom": 105}, {"atoms": "Sn6–O9", "group": "OH", "length_ang": 1.972, "bond_order": 0.73, "charge": -0.91, "hydrogen_bonds_accepted": 0, "angle_from_the_leaving_atom": 110}]}, {"point": "saddle 1", "what": "Between the two ends of its descents, Sn6–O13 forms.", "unstable_mode_per_cm": "59i", "that_mode_mostly_changes": ["Sn6–O13"], "free_energy_at_25_C_kJ_per_mol": {"ωB97M-V": -30.3, "PBE0-D3(BJ)": -31.9, "r²SCAN-D4": -41.8, "LC-ωPBE-D3(BJ)": -32.1, "ωB97M-V in C-PCM": -42.3}, "energy_without_thermal_terms_by_ωB97M-V_kJ_per_mol": -102.7, "note": "By ωB97M-V, with the thermal terms, it lies under a neighbouring minimum, and so is no barrier from that side.", "centre": "Sn6", "centre's_charge": 2.0, "centre's_neighbours": [{"atoms": "Sn6–O5", "group": "O(Sn), which leaves", "length_ang": 1.953, "bond_order": 0.73, "charge": -1.02, "hydrogen_bonds_accepted": 0}, {"atoms": "Sn6–O7", "group": "OH", "length_ang": 2.011, "bond_order": 0.6, "charge": -0.86, "hydrogen_bonds_accepted": 1, "angle_from_the_leaving_atom": 112}, {"atoms": "Sn6–O8", "group": "OH", "length_ang": 1.972, "bond_order": 0.73, "charge": -0.91, "hydrogen_bonds_accepted": 0, "angle_from_the_leaving_atom": 122}, {"atoms": "Sn6–O9", "group": "OH", "length_ang": 1.986, "bond_order": 0.69, "charge": -0.92, "hydrogen_bonds_accepted": 0, "angle_from_the_leaving_atom": 105}, {"atoms": "Sn6–O13", "group": "O(P)", "length_ang": 2.977, "bond_order": 0.07, "charge": -1.0, "hydrogen_bonds_accepted": 2, "angle_from_the_leaving_atom": 87}], "other_imaginary_modes_counted_as_real_per_cm": ["10i"]}, {"point": "intermediate 1", "what": "an intermediate with the bond whole, and a new group other than water on the metal", "molecules": "Sn₂H₁₁PO₁₂", "free_energy_at_25_C_kJ_per_mol": {"ωB97M-V": -76.0, "PBE0-D3(BJ)": -69.2, "r²SCAN-D4": -84.6, "LC-ωPBE-D3(BJ)": -75.3, "ωB97M-V in C-PCM": -85.1}, "energy_without_thermal_terms_by_ωB97M-V_kJ_per_mol": -158.5, "centre": "Sn6", "centre's_charge": 1.98, "centre's_neighbours": [{"atoms": "Sn6–O5", "group": "O(Sn), which leaves", "length_ang": 1.973, "bond_order": 0.68, "charge": -1.04, "hydrogen_bonds_accepted": 0}, {"atoms": "Sn6–O7", "group": "OH", "length_ang": 1.99, "bond_order": 0.67, "charge": -0.93, "hydrogen_bonds_accepted": 0, "angle_from_the_leaving_atom": 125}, {"atoms": "Sn6–O8", "group": "OH", "length_ang": 1.974, "bond_order": 0.71, "charge": -0.91, "hydrogen_bonds_accepted": 0, "angle_from_the_leaving_atom": 116}, {"atoms": "Sn6–O9", "group": "OH₂", "length_ang": 2.215, "bond_order": 0.33, "charge": -0.72, "hydrogen_bonds_accepted": 0, "angle_from_the_leaving_atom": 85}, {"atoms": "Sn6–O13", "group": "O(P)", "length_ang": 2.104, "bond_order": 0.44, "charge": -0.99, "hydrogen_bonds_accepted": 0, "angle_from_the_leaving_atom": 92}]}, {"point": "saddle 2", "what": "Between the two ends of its descents, H22 moves from O10 to O5.", "unstable_mode_per_cm": "680i", "that_mode_mostly_changes": ["O10–H22", "O5–H22"], "free_energy_at_25_C_kJ_per_mol": {"ωB97M-V": -55.2, "PBE0-D3(BJ)": -52.1, "r²SCAN-D4": -67.7, "LC-ωPBE-D3(BJ)": -57.6, "ωB97M-V in C-PCM": -47.9}, "energy_without_thermal_terms_by_ωB97M-V_kJ_per_mol": -126.7, "centre": "Sn6", "centre's_charge": 2.0, "centre's_neighbours": [{"atoms": "Sn6–O5", "group": "OH(Sn), which leaves", "length_ang": 2.034, "bond_order": 0.55, "charge": -0.92, "hydrogen_bonds_accepted": 0}, {"atoms": "Sn6–O4", "group": "OH₂", "length_ang": 2.191, "bond_order": 0.35, "charge": -0.72, "hydrogen_bonds_accepted": 0, "angle_from_the_leaving_atom": 87}, {"atoms": "Sn6–O7", "group": "OH", "length_ang": 1.975, "bond_order": 0.72, "charge": -0.91, "hydrogen_bonds_accepted": 0, "angle_from_the_leaving_atom": 118}, {"atoms": "Sn6–O9", "group": "OH", "length_ang": 1.98, "bond_order": 0.69, "charge": -0.92, "hydrogen_bonds_accepted": 0, "angle_from_the_leaving_atom": 116}, {"atoms": "Sn6–O12", "group": "O(P)", "length_ang": 2.072, "bond_order": 0.49, "charge": -1.01, "hydrogen_bonds_accepted": 0, "angle_from_the_leaving_atom": 91}], "other_changing_bonds": [{"atoms": "O5–H22", "length_ang": 1.171, "bond_order": 0.46}, {"atoms": "O10–H22", "length_ang": 1.257, "bond_order": 0.37}]}, {"point": "intermediate 2", "what": "an intermediate with the bond whole, and a new group other than water on the metal", "molecules": "Sn₂H₁₁PO₁₂", "free_energy_at_25_C_kJ_per_mol": {"ωB97M-V": -68.6, "PBE0-D3(BJ)": -63.7, "r²SCAN-D4": -77.1, "LC-ωPBE-D3(BJ)": -70.3, "ωB97M-V in C-PCM": -64.7}, "energy_without_thermal_terms_by_ωB97M-V_kJ_per_mol": -149.2, "centre": "Sn6", "centre's_charge": 2.02, "centre's_neighbours": [{"atoms": "Sn6–O5", "group": "OH(Sn), which leaves", "length_ang": 2.175, "bond_order": 0.36, "charge": -0.84, "hydrogen_bonds_accepted": 0}, {"atoms": "Sn6–O7", "group": "OH", "length_ang": 2.01, "bond_order": 0.61, "charge": -0.86, "hydrogen_bonds_accepted": 1, "angle_from_the_leaving_atom": 81}, {"atoms": "Sn6–O8", "group": "OH", "length_ang": 1.99, "bond_order": 0.69, "charge": -0.92, "hydrogen_bonds_accepted": 0, "angle_from_the_leaving_atom": 82}, {"atoms": "Sn6–O9", "group": "OH", "length_ang": 2.013, "bond_order": 0.64, "charge": -0.94, "hydrogen_bonds_accepted": 0, "angle_from_the_leaving_atom": 172}, {"atoms": "Sn6–O14", "group": "O(P)", "length_ang": 2.017, "bond_order": 0.52, "charge": -1.0, "hydrogen_bonds_accepted": 0, "angle_from_the_leaving_atom": 90}]}, {"point": "saddle 3", "what": "Between the two ends of its descents, Sn6–O5 breaks.", "unstable_mode_per_cm": "62i", "that_mode_mostly_changes": ["O5–Sn6"], "free_energy_at_25_C_kJ_per_mol": {"ωB97M-V": -30.7, "PBE0-D3(BJ)": -31.1, "r²SCAN-D4": -38.7, "LC-ωPBE-D3(BJ)": -32.8, "ωB97M-V in C-PCM": -22.3}, "energy_without_thermal_terms_by_ωB97M-V_kJ_per_mol": -111.7, "note": "By ωB97M-V, with the thermal terms, it lies under a neighbouring minimum, and so is no barrier from that side.", "centre": "Sn6", "centre's_charge": 2.04, "centre's_neighbours": [{"atoms": "Sn6–O5", "group": "OH(Sn), which leaves", "length_ang": 3.204, "bond_order": 0.04, "charge": -0.89, "hydrogen_bonds_accepted": 1}, {"atoms": "Sn6–O7", "group": "OH", "length_ang": 1.968, "bond_order": 0.75, "charge": -0.9, "hydrogen_bonds_accepted": 0, "angle_from_the_leaving_atom": 171}, {"atoms": "Sn6–O8", "group": "OH", "length_ang": 1.987, "bond_order": 0.67, "charge": -0.86, "hydrogen_bonds_accepted": 1, "angle_from_the_leaving_atom": 82}, {"atoms": "Sn6–O9", "group": "OH", "length_ang": 1.962, "bond_order": 0.75, "charge": -0.91, "hydrogen_bonds_accepted": 0, "angle_from_the_leaving_atom": 59}, {"atoms": "Sn6–O14", "group": "O(P)", "length_ang": 1.999, "bond_order": 0.57, "charge": -0.99, "hydrogen_bonds_accepted": 0, "angle_from_the_leaving_atom": 70}]}, {"point": "the products' complex", "molecules": "SnH₅PO₇ + SnH₆O₅", "free_energy_at_25_C_kJ_per_mol": {"ωB97M-V": -28.7, "PBE0-D3(BJ)": -31.5, "r²SCAN-D4": -38.1, "LC-ωPBE-D3(BJ)": -31.8, "ωB97M-V in C-PCM": -14.1}, "energy_without_thermal_terms_by_ωB97M-V_kJ_per_mol": -109.1, "centre": "Sn6", "centre's_charge": 2.05, "centre's_neighbours": [{"atoms": "Sn6–O5", "group": "OH(Sn), which leaves", "length_ang": 3.561, "bond_order": 0, "charge": -0.88, "hydrogen_bonds_accepted": 1}, {"atoms": "Sn6–O7", "group": "OH", "length_ang": 1.96, "bond_order": 0.76, "charge": -0.92, "hydrogen_bonds_accepted": 0}, {"atoms": "Sn6–O8", "group": "OH", "length_ang": 1.993, "bond_order": 0.65, "charge": -0.86, "hydrogen_bonds_accepted": 1}, {"atoms": "Sn6–O9", "group": "OH", "length_ang": 1.964, "bond_order": 0.76, "charge": -0.89, "hydrogen_bonds_accepted": 0}, {"atoms": "Sn6–O14", "group": "O(P)", "length_ang": 1.994, "bond_order": 0.58, "charge": -0.99, "hydrogen_bonds_accepted": 0}]}], "barrier": {"at_25_C_kJ_per_mol": {"ωB97M-V": 48.4, "PBE0-D3(BJ)": 38.1, "r²SCAN-D4": 48.7, "LC-ωPBE-D3(BJ)": 44.8, "ωB97M-V in C-PCM": 71.0}, "range_over_the_methods_kJ_per_mol": 32.9, "that_range_as_percent_of_ωB97M-V's_barrier": 68, "by_ωB97M-V_it_runs": "from intermediate 3, a side well that is reached more easily than that top, to the products' complex", "its_parts_by_ωB97M-V_kJ_per_mol": {"energy_in_a_vacuum": 62.1, "the_continuum": -12.8, "zero_point_energy": 0.2, "thermal_enthalpy": 0.0, "minus_T_times_entropy": -1.0}, "the_same_rise_by_the_structures'_B3LYP-D4_kJ_per_mol": 26.1}, "rates": [{"celsius": 25, "barrier_by_ωB97M-V_kJ_per_mol": 48.4, "log10_of_the_rate_per_second_with_1_mol_per_L_of_etchant": {"ωB97M-V": 4.3, "PBE0-D3(BJ)": 6.1, "r²SCAN-D4": 4.3, "LC-ωPBE-D3(BJ)": 4.9, "ωB97M-V in C-PCM": 0.4}}, {"celsius": 80, "barrier_by_ωB97M-V_kJ_per_mol": 48.5, "log10_of_the_rate_per_second_with_1_mol_per_L_of_etchant": {"ωB97M-V": 5.7, "PBE0-D3(BJ)": 7.2, "r²SCAN-D4": 5.6, "LC-ωPBE-D3(BJ)": 6.2, "ωB97M-V in C-PCM": 2.4}}, {"celsius": 160, "barrier_by_ωB97M-V_kJ_per_mol": 48.9, "log10_of_the_rate_per_second_with_1_mol_per_L_of_etchant": {"ωB97M-V": 7.1, "PBE0-D3(BJ)": 8.2, "r²SCAN-D4": 6.9, "LC-ωPBE-D3(BJ)": 7.5, "ωB97M-V in C-PCM": 4.4}}], "another_path": {"mechanism": "binding first: the metal takes a new group, beside its waters or in place of one, and the bond breaks afterwards", "points": ["the reactants' complex", "saddle 1", "intermediate 1", "saddle 2", "intermediate 2", {"point": "saddle 4", "what": "Between the two ends of its descents, Sn6–O14 forms.", "unstable_mode_per_cm": "72i", "that_mode_mostly_changes": ["Sn6–O14"], "free_energy_at_25_C_kJ_per_mol": {"ωB97M-V": -62.2, "PBE0-D3(BJ)": -54.0, "r²SCAN-D4": -71.4, "LC-ωPBE-D3(BJ)": -60.2, "ωB97M-V in C-PCM": -72.0}, "energy_without_thermal_terms_by_ωB97M-V_kJ_per_mol": -143.1, "centre": "Sn6", "centre's_charge": 1.98, "centre's_neighbours": [{"atoms": "Sn6–O5", "group": "OH(Sn), which leaves", "length_ang": 2.179, "bond_order": 0.37, "charge": -0.84, "hydrogen_bonds_accepted": 0}, {"atoms": "Sn6–O7", "group": "OH", "length_ang": 1.989, "bond_order": 0.67, "charge": -0.93, "hydrogen_bonds_accepted": 0, "angle_from_the_leaving_atom": 92}, {"atoms": "Sn6–O8", "group": "OH", "length_ang": 2.002, "bond_order": 0.66, "charge": -0.93, "hydrogen_bonds_accepted": 0, "angle_from_the_leaving_atom": 167}, {"atoms": "Sn6–O9", "group": "OH", "length_ang": 2.017, "bond_order": 0.59, "charge": -0.87, "hydrogen_bonds_accepted": 1, "angle_from_the_leaving_atom": 83}, {"atoms": "Sn6–O10", "group": "O(P)", "length_ang": 2.098, "bond_order": 0.45, "charge": -1.0, "hydrogen_bonds_accepted": 0, "angle_from_the_leaving_atom": 83}, {"atoms": "Sn6–O14", "group": "O(P)", "length_ang": 2.762, "bond_order": 0.11, "charge": -1.03, "hydrogen_bonds_accepted": 1, "angle_from_the_leaving_atom": 81}]}, {"point": "intermediate 3", "what": "an intermediate with the bond whole, and a new group other than water on the metal", "molecules": "Sn₂H₁₁PO₁₂", "free_energy_at_25_C_kJ_per_mol": {"ωB97M-V": -77.0, "PBE0-D3(BJ)": -68.7, "r²SCAN-D4": -86.8, "LC-ωPBE-D3(BJ)": -76.6, "ωB97M-V in C-PCM": -76.4}, "energy_without_thermal_terms_by_ωB97M-V_kJ_per_mol": -158.3, "centre": "Sn6", "centre's_charge": 1.96, "centre's_neighbours": [{"atoms": "Sn6–O5", "group": "OH(Sn), which leaves", "length_ang": 2.233, "bond_order": 0.32, "charge": -0.84, "hydrogen_bonds_accepted": 0}, {"atoms": "Sn6–O7", "group": "OH", "length_ang": 2.009, "bond_order": 0.64, "charge": -0.95, "hydrogen_bonds_accepted": 0, "angle_from_the_leaving_atom": 178}, {"atoms": "Sn6–O8", "group": "OH", "length_ang": 2.001, "bond_order": 0.65, "charge": -0.94, "hydrogen_bonds_accepted": 0, "angle_from_the_leaving_atom": 89}, {"atoms": "Sn6–O9", "group": "OH", "length_ang": 2.05, "bond_order": 0.53, "charge": -0.87, "hydrogen_bonds_accepted": 1, "angle_from_the_leaving_atom": 82}, {"atoms": "Sn6–O10", "group": "O(P)", "length_ang": 2.179, "bond_order": 0.37, "charge": -1.03, "hydrogen_bonds_accepted": 0, "angle_from_the_leaving_atom": 84}, {"atoms": "Sn6–O14", "group": "O(P)", "length_ang": 2.198, "bond_order": 0.35, "charge": -1.01, "hydrogen_bonds_accepted": 1, "angle_from_the_leaving_atom": 83}]}, {"point": "saddle 5", "what": "Between the two ends of its descents, Sn6–O5 breaks.", "unstable_mode_per_cm": "31i", "that_mode_mostly_changes": ["O5–Sn6"], "free_energy_at_25_C_kJ_per_mol": {"ωB97M-V": -38.5, "PBE0-D3(BJ)": -35.7, "r²SCAN-D4": -47.8, "LC-ωPBE-D3(BJ)": -37.3, "ωB97M-V in C-PCM": -36.7}, "energy_without_thermal_terms_by_ωB97M-V_kJ_per_mol": -120.9, "note": "By ωB97M-V, with the thermal terms, it lies under a neighbouring minimum, and so is no barrier from that side.", "centre": "Sn6", "centre's_charge": 1.99, "centre's_neighbours": [{"atoms": "Sn6–O5", "group": "OH(Sn), which leaves", "length_ang": 3.46, "bond_order": 0, "charge": -0.88, "hydrogen_bonds_accepted": 1}, {"atoms": "Sn6–O7", "group": "OH", "length_ang": 1.982, "bond_order": 0.7, "charge": -0.94, "hydrogen_bonds_accepted": 0, "angle_from_the_leaving_atom": 53}, {"atoms": "Sn6–O8", "group": "OH", "length_ang": 1.975, "bond_order": 0.72, "charge": -0.91, "hydrogen_bonds_accepted": 0, "angle_from_the_leaving_atom": 166}, {"atoms": "Sn6–O9", "group": "OH", "length_ang": 2.039, "bond_order": 0.57, "charge": -0.88, "hydrogen_bonds_accepted": 1, "angle_from_the_leaving_atom": 83}, {"atoms": "Sn6–O10", "group": "O(P)", "length_ang": 2.19, "bond_order": 0.37, "charge": -1.02, "hydrogen_bonds_accepted": 0, "angle_from_the_leaving_atom": 79}, {"atoms": "Sn6–O14", "group": "O(P)", "length_ang": 2.126, "bond_order": 0.42, "charge": -0.99, "hydrogen_bonds_accepted": 1, "angle_from_the_leaving_atom": 78}]}, "the products' complex"], "barrier_at_25_C_kJ_per_mol": {"ωB97M-V": 48.4, "PBE0-D3(BJ)": 37.7, "r²SCAN-D4": 48.7, "LC-ωPBE-D3(BJ)": 44.8, "ωB97M-V in C-PCM": 71.0}}, "other_minima": [{"point": "intermediate 4", "what": "an intermediate with the bond whole, and a new group other than water on the metal", "molecules": "Sn₂H₁₁PO₁₂", "free_energy_at_25_C_kJ_per_mol": {"ωB97M-V": -67.7, "PBE0-D3(BJ)": -57.2, "r²SCAN-D4": -75.5, "LC-ωPBE-D3(BJ)": -65.9, "ωB97M-V in C-PCM": -65.6}, "energy_without_thermal_terms_by_ωB97M-V_kJ_per_mol": -146.0, "centre": "Sn6", "centre's_charge": 1.98, "centre's_neighbours": [{"atoms": "Sn6–O5", "group": "O(Sn), which leaves", "length_ang": 1.968, "bond_order": 0.69, "charge": -1.03, "hydrogen_bonds_accepted": 0}, {"atoms": "Sn6–O8", "group": "OH", "length_ang": 2.002, "bond_order": 0.65, "charge": -0.94, "hydrogen_bonds_accepted": 0, "angle_from_the_leaving_atom": 102}, {"atoms": "Sn6–O9", "group": "OH", "length_ang": 1.986, "bond_order": 0.69, "charge": -0.92, "hydrogen_bonds_accepted": 0, "angle_from_the_leaving_atom": 117}, {"atoms": "Sn6–O12", "group": "O(P)", "length_ang": 2.081, "bond_order": 0.48, "charge": -1.02, "hydrogen_bonds_accepted": 0, "angle_from_the_leaving_atom": 116}, {"atoms": "Sn6–O13", "group": "O(P)", "length_ang": 2.258, "bond_order": 0.31, "charge": -1.0, "hydrogen_bonds_accepted": 1, "angle_from_the_leaving_atom": 94}], "imaginary_modes_counted_as_real_per_cm": ["66i"]}], "ways_into_side_wells": [{"from": "intermediate 1", "to": "intermediate 4", "point": "saddle 6", "what": "Between the two ends of its descents, Sn6–O13 forms.", "unstable_mode_per_cm": "59i", "that_mode_mostly_changes": ["Sn6–O13"], "free_energy_at_25_C_kJ_per_mol": {"ωB97M-V": -62.5, "PBE0-D3(BJ)": -55.2, "r²SCAN-D4": -70.4, "LC-ωPBE-D3(BJ)": -62.4, "ωB97M-V in C-PCM": -67.6}, "energy_without_thermal_terms_by_ωB97M-V_kJ_per_mol": -135.8, "centre": "Sn6", "centre's_charge": 2.0, "centre's_neighbours": [{"atoms": "Sn6–O5", "group": "O(Sn), which leaves", "length_ang": 1.943, "bond_order": 0.75, "charge": -1.03, "hydrogen_bonds_accepted": 0}, {"atoms": "Sn6–O7", "group": "OH", "length_ang": 1.977, "bond_order": 0.71, "charge": -0.92, "hydrogen_bonds_accepted": 0, "angle_from_the_leaving_atom": 109}, {"atoms": "Sn6–O9", "group": "OH", "length_ang": 1.973, "bond_order": 0.72, "charge": -0.91, "hydrogen_bonds_accepted": 0, "angle_from_the_leaving_atom": 120}, {"atoms": "Sn6–O12", "group": "O(P)", "length_ang": 2.03, "bond_order": 0.54, "charge": -1.0, "hydrogen_bonds_accepted": 0, "angle_from_the_leaving_atom": 108}, {"atoms": "Sn6–O13", "group": "O(P)", "length_ang": 2.803, "bond_order": 0.08, "charge": -1.03, "hydrogen_bonds_accepted": 1, "angle_from_the_leaving_atom": 91}]}], "net_reaction": {"about": "That bond's reaction with the neutral reagent, between separate molecules in the continuum with no explicit water, each at 1 mol/L but for water, which is pure. Against eight measured equilibria, ωB97M-V's net reactions are 28 kJ/mol (109%) too favourable for the four in which HF replaces a borate's OH, and 6 (47%) off on average for the rest.", "smiles": "O=P(O)(O)O + [OH][Sn]([OH])([OH])[O][Sn]([OH])([OH])[OH] >> O=P(O)(O)[O][Sn]([OH])([OH])[OH] + [OH][Sn]([OH])([OH])[OH]", "free_energy_at_25_C_kJ_per_mol": {"ωB97M-V": -15.8, "PBE0-D3(BJ)": -16.9, "r²SCAN-D4": -14.6, "LC-ωPBE-D3(BJ)": -17.3, "CCSD(T)": -12.1, "ωB97M-V in C-PCM": -7.7}, "energy_without_thermal_terms_by_ωB97M-V_kJ_per_mol": -6.9}, "other_saddles_or_held_points": {"about": "These are the structures' own B3LYP-D4 energies, with no thermal terms, above the reactants' complex. None is on the paths above.", "list": [{"between": ["the reactants' complex", "an intermediate with the bond whole, and a new group other than water on the metal"], "is_a_saddle": true, "energy_kJ_per_mol": 17.1, "changing_bonds_ang": ["Sn–O 3.35"]}, {"between": ["intermediate 1", "an intermediate with the bond whole, and a new group other than water on the metal"], "is_a_saddle": true, "energy_kJ_per_mol": 22.0, "changing_bonds_ang": ["O–H 1.24", "O–H 1.18"]}, {"between": ["the reactants' complex", "intermediate 2"], "is_a_saddle": true, "energy_kJ_per_mol": 26.8, "changing_bonds_ang": ["O–H 1.04", "Sn–O 2.96", "O–H 1.50"]}, {"between": ["intermediate 4", "intermediate 3"], "is_a_saddle": true, "energy_kJ_per_mol": 29.6, "changing_bonds_ang": ["O–H 1.25", "O–H 1.58", "O–H 1.02", "O–H 1.19"]}, {"between": ["intermediate 2", "an intermediate with the bond whole, and a new group other than water on the metal"], "is_a_saddle": true, "energy_kJ_per_mol": 39.9, "changing_bonds_ang": ["O–H 1.24", "O–H 1.18"]}]}, "starts_in_the_search": 10552, "doubts": ["Some of these results are doubtful; see the notes after them."], "series": ["M(OH)₃–OM(OH)₃, in which what changes is the element M", "Sn(OH)₃ bound to a metal through O, in which what changes is the group that leaves", "Sn(OH)₃–OSn(OH)₃ with each etchant"], "structures_ang": {"the separate cluster": ["O -0.421 2.334 -2.634", "Sn 0.180 0.632 -1.827", "O -1.184 -0.805 -1.900", "O 1.748 0.266 -2.974", "O 0.705 0.895 0.064", "Sn 0.072 -0.106 1.635", "O -0.636 1.274 2.857", "O -1.339 -1.302 0.886", "O 1.493 -1.067 2.622", "H -1.204 2.687 -2.177", "H -1.347 -1.128 -0.982", "H 2.152 -0.593 -2.761", "H -0.697 0.946 3.771", "H -1.331 -2.187 1.290", "H 1.810 -1.846 2.132"], "the reactants' complex": ["O -2.442 -0.232 -1.547", "Sn -1.051 1.203 -0.573", "O -2.719 2.279 -0.507", "O 0.266 0.708 -2.009", "O -0.569 -0.055 0.918", "Sn -0.578 -2.039 0.910", "O -1.175 -2.807 2.624", "O -1.940 -2.552 -0.460", "O 1.186 -2.704 0.328", "O 4.348 0.339 0.714", "P 2.939 0.632 0.397", "O 2.393 -0.288 -0.777", "O 2.700 2.118 -0.045", "O 2.001 0.365 1.644", "O 0.219 2.714 -0.048", "H -3.376 0.030 -1.462", "H -2.517 3.187 -0.225", "H -0.103 0.082 -2.653", "H -0.476 -2.766 3.300", "H -2.697 -3.035 -0.086", "H -2.370 -1.181 -1.207", "H 1.022 0.306 1.435", "H 1.603 0.075 -1.296", "H 1.690 -1.971 -0.087", "H -0.061 3.183 0.754", "H 1.708 2.409 -0.043"], "saddle 1": ["O -1.336 -1.403 -1.413", "Sn -1.893 -1.098 0.508", "O -1.964 -3.046 1.044", "O -3.828 -0.765 0.838", "O -0.541 -0.532 1.842", "Sn 1.172 0.402 1.909", "O 2.545 -0.421 0.691", "O 1.307 2.366 1.785", "O 1.807 0.171 3.776", "O 0.103 0.121 -2.791", "P 1.068 1.051 -2.011", "O 2.435 0.337 -1.746", "O 0.483 1.582 -0.736", "O 1.370 2.145 -3.109", "O -1.963 1.037 -0.093", "H -1.145 -2.341 -1.583", "H -1.075 -3.393 1.219", "H -4.258 -1.577 1.155", "H 2.593 -1.388 0.787", "H 1.097 2.598 0.860", "H 1.561 -0.697 4.139", "H -0.487 -0.516 -2.209", "H 2.529 -0.009 -0.784", "H 2.060 2.790 -2.874", "H -1.052 1.345 -0.396", "H -2.588 1.243 -0.808"], "intermediate 1": ["O 1.854 -2.255 0.472", "Sn 0.384 -1.240 1.484", "O 0.201 -2.476 3.024", "O 1.270 0.560 1.701", "O -0.766 -1.191 -0.128", "Sn -0.208 -0.404 -1.849", "O 1.474 0.619 -2.140", "O -1.214 -1.010 -3.436", "O 1.102 -2.182 -2.016", "O -1.876 3.591 -0.736", "P -1.387 2.179 -0.201", "O 0.082 2.455 0.309", "O -1.331 1.339 -1.489", "O -2.261 1.640 0.887", "O -1.367 -0.264 2.424", "H 2.757 -2.036 0.753", "H 0.869 -3.179 2.959", "H 2.204 0.534 1.434", "H 1.310 1.571 -2.029", "H -1.925 -0.383 -3.653", "H 1.817 -2.114 -2.671", "H -2.096 4.233 -0.039", "H 0.526 1.728 0.859", "H 1.537 -2.292 -1.101", "H -1.731 0.497 1.862", "H -1.225 0.080 3.321"], "saddle 2": ["O -2.194 -0.920 1.248", "Sn -1.694 0.641 0.100", "O -2.059 2.418 0.896", "O -0.028 -2.041 2.110", "O 0.276 0.512 0.747", "Sn 1.443 -1.154 0.750", "O 2.736 -1.389 2.224", "O -3.830 0.648 -0.570", "O 0.864 -2.603 -0.470", "O 1.726 2.028 -0.452", "P 2.526 1.078 -1.357", "O 2.762 -0.262 -0.575", "O 1.443 0.713 -2.512", "O 3.783 1.610 -1.945", "O -1.349 0.429 -1.834", "H -4.027 1.227 -1.328", "H -1.284 2.733 1.391", "H 0.110 -1.823 3.048", "H 3.597 -1.009 1.979", "H -4.490 0.862 0.114", "H 1.282 -2.490 -1.340", "H 0.924 1.335 0.224", "H -2.950 -1.433 0.915", "H 1.775 0.104 -3.193", "H -0.954 -1.707 1.861", "H -0.389 0.492 -2.029"], "intermediate 2": ["O -2.414 -0.265 -1.427", "Sn -1.253 1.409 -0.659", "O -2.933 2.445 -0.740", "O 0.004 1.118 -2.185", "O -0.896 0.136 0.927", "Sn 0.127 -1.783 1.002", "O -1.382 -2.271 -0.233", "O 0.045 -1.444 2.961", "O 0.839 -3.665 0.967", "O 4.077 -0.088 0.312", "P 2.665 0.244 0.015", "O 2.521 0.854 -1.438", "O 2.125 1.325 1.032", "O 1.709 -0.983 0.040", "O 0.018 2.686 0.279", "H -3.370 -0.211 -1.249", "H -2.798 3.336 -0.373", "H -0.305 0.438 -2.807", "H -1.238 -3.125 -0.675", "H 0.389 -2.213 3.445", "H -2.078 -1.147 -1.026", "H -0.695 0.643 1.733", "H 1.572 0.945 -1.765", "H 1.714 -3.720 1.384", "H 0.237 3.464 -0.260", "H 1.321 1.872 0.739"], "saddle 3": ["O -2.532 -0.260 -0.955", "Sn -1.245 1.470 -0.423", "O -2.811 2.608 -0.850", "O -0.134 0.836 -1.973", "O -1.240 0.587 1.380", "Sn 0.346 -2.159 0.926", "O 1.355 -3.849 0.963", "O -0.746 -2.187 -0.734", "O -0.900 -1.956 2.428", "O 4.066 -0.441 0.213", "P 2.678 0.038 0.040", "O 2.169 -0.217 -1.430", "O 2.567 1.578 0.342", "O 1.641 -0.639 1.008", "O 0.281 2.762 -0.006", "H -3.307 -0.386 -0.380", "H -2.592 3.551 -0.755", "H -0.621 0.241 -2.566", "H 2.092 -3.817 1.598", "H -0.205 -2.183 -1.543", "H -1.963 -1.086 -0.872", "H -0.619 1.055 1.962", "H 1.260 0.180 -1.659", "H -1.295 -1.064 2.293", "H 0.098 3.309 0.775", "H 1.657 2.028 0.219"], "the products' complex": ["O -2.465 -0.348 -0.734", "Sn -1.289 1.467 -0.237", "O -2.891 2.553 -0.671", "O -0.238 0.914 -1.863", "O -1.369 0.699 1.620", "Sn 0.524 -2.206 0.808", "O -0.755 -1.872 2.254", "O -0.587 -2.215 -0.846", "O 1.710 -3.757 1.019", "O 4.127 -0.325 -0.062", "P 2.719 0.121 -0.127", "O 2.129 -0.059 -1.576", "O 2.584 1.636 0.274", "O 1.758 -0.641 0.855", "O 0.244 2.755 0.151", "H -3.148 -0.586 -0.082", "H -2.695 3.503 -0.602", "H -0.741 0.331 -2.455", "H -1.094 -0.947 2.101", "H -0.063 -2.126 -1.661", "H -1.837 -1.133 -0.800", "H -0.800 1.216 2.216", "H 1.187 0.314 -1.704", "H 1.225 -4.595 0.912", "H 0.111 3.245 0.979", "H 1.653 2.057 0.232"], "saddle 4": ["O -2.940 -0.235 -0.708", "Sn -1.468 1.393 -0.646", "O -3.045 2.573 -0.494", "O -0.800 0.710 -2.378", "O -0.739 0.292 0.962", "Sn 0.233 -1.658 0.986", "O -0.200 -1.924 2.909", "O 1.216 -3.353 0.577", "O -1.364 -2.178 -0.131", "O 1.984 -0.506 1.094", "P 2.344 0.013 -0.327", "O 3.828 -0.392 -0.683", "O 2.357 1.575 -0.333", "O 1.391 -0.622 -1.297", "O 0.047 2.698 -0.186", "H -3.647 -0.171 -0.043", "H -2.775 3.488 -0.306", "H 0.051 0.252 -2.182", "H -0.748 -1.199 3.252", "H 2.159 -3.267 0.794", "H -2.429 -1.099 -0.523", "H -0.290 0.883 1.592", "H 4.529 0.028 -0.153", "H -1.153 -2.857 -0.793", "H 0.020 3.507 -0.723", "H 1.440 2.047 -0.262"], "intermediate 3": ["O -2.785 -0.399 -0.893", "Sn -1.536 1.334 -0.601", "O -2.985 2.624 -0.329", "O -0.593 0.946 -2.281", "O -0.754 0.277 0.973", "Sn 0.512 -1.551 0.765", "O 1.684 -3.163 0.507", "O -0.012 -2.076 2.623", "O -1.107 -2.181 -0.324", "O 2.119 -0.207 1.360", "P 2.396 0.398 -0.047", "O 3.894 0.074 -0.489", "O 2.245 1.883 -0.173", "O 1.397 -0.442 -0.914", "O -0.112 2.903 -0.156", "H -3.561 -0.464 -0.308", "H -3.859 2.201 -0.399", "H 0.216 0.442 -2.024", "H 2.218 -3.073 -0.298", "H -0.689 -1.482 2.984", "H -2.171 -1.227 -0.696", "H -0.395 0.858 1.667", "H 4.140 -0.866 -0.421", "H -0.856 -2.766 -1.057", "H 0.853 2.546 -0.133", "H -0.260 3.410 0.662"], "saddle 5": ["O -2.693 -0.479 -0.525", "Sn -1.545 1.370 -0.522", "O -3.120 2.478 -0.922", "O -0.624 0.682 -2.129", "O -1.175 0.944 1.389", "Sn 0.642 -1.934 0.767", "O -0.500 -1.568 2.344", "O 1.778 -3.546 0.879", "O -0.938 -2.392 -0.438", "O 2.218 -0.604 1.505", "P 2.390 0.198 0.185", "O 3.861 -0.012 -0.388", "O 2.172 1.674 0.235", "O 1.371 -0.600 -0.719", "O -0.024 2.953 -0.306", "H -3.322 -0.585 0.210", "H -2.943 3.423 -0.779", "H 0.176 0.200 -1.816", "H -0.884 -0.675 2.178", "H 1.309 -4.328 0.542", "H -2.053 -1.282 -0.489", "H -0.557 1.576 1.794", "H 4.152 -0.941 -0.429", "H -0.662 -2.564 -1.354", "H 0.098 3.504 -1.099", "H 0.873 2.509 -0.111"], "intermediate 4": ["O -1.404 0.178 1.493", "Sn -0.410 1.389 -0.021", "O 1.426 1.238 0.838", "O -1.055 3.087 0.806", "O -0.227 -0.174 -1.218", "Sn 0.343 -2.040 -0.962", "O -2.428 1.524 -0.981", "O 1.244 -2.434 -2.706", "O -1.032 -3.444 -1.245", "O 1.883 -0.834 2.318", "P 1.389 -2.191 1.676", "O 2.029 -2.307 0.229", "O -0.116 -2.027 1.248", "O 1.700 -3.313 2.597", "O 0.390 2.586 -1.718", "H 2.033 -1.883 -2.829", "H 1.706 -0.007 1.748", "H -0.383 3.447 1.409", "H -2.516 0.996 -1.794", "H -0.948 -0.729 1.554", "H -1.558 -3.573 -0.439", "H 0.522 2.086 -2.545", "H -1.416 0.567 2.385", "H 1.688 2.049 1.303", "H -2.753 2.418 -1.190", "H -0.107 3.390 -1.955"], "saddle 6": ["O 3.426 0.690 0.318", "Sn 1.496 0.522 0.851", "O 1.520 2.722 1.295", "O 1.914 0.047 2.763", "O -0.473 0.728 1.105", "Sn -2.140 -0.179 0.691", "O -3.642 0.895 1.399", "O 1.201 1.178 -1.231", "O -2.546 -1.922 1.522", "O -2.145 -1.850 -3.181", "P -1.336 -1.045 -2.068", "O -2.406 -0.139 -1.322", "O -0.803 -1.981 -0.990", "O -0.321 -0.214 -2.796", "O 1.394 -1.527 0.167", "H 2.046 1.303 -1.695", "H 2.169 3.241 0.786", "H 0.662 3.167 1.176", "H -3.540 1.838 1.186", "H 0.608 0.621 -1.848", "H -2.038 -2.614 1.065", "H -2.828 -2.448 -2.829", "H 3.999 0.575 1.092", "H 2.152 -1.796 -0.380", "H 1.097 -0.054 3.276", "H 0.534 -1.759 -0.352"]}, "notes_on_the_results": {"doubts": ["The highest point of the climb is the products' complex, and no saddle, so the barrier is only a rough one."]}, "run_times": ["search by a learned potential (OrbMol-v2) plus a model of solvation (26 atoms): 702 s on 32 vCPUs (AMD EPYC).", "convergence of saddles, with the descents to their ends, by B3LYP-D4 in C-PCM water, in PySCF, 16 runs (26 atoms): 481 to 3,914 s each on 16 vCPUs (AMD EPYC, Intel Xeon).", "relaxation of the lowest candidates by B3LYP-D4 in C-PCM water, in PySCF, 9 runs (26 atoms): 586 to 2,019 s each on 16 vCPUs (AMD EPYC, Intel Xeon).", "search by a learned potential (OrbMol-v2) plus a model of solvation, 6 runs (11 to 26 atoms): 87 to 1,901 s each on 16 vCPUs (AMD EPYC, Intel Xeon).", "vibrations by B3LYP-D4 in C-PCM water, in PySCF, 13 runs (26 atoms): 629 to 1,368 s each on 32 vCPUs (AMD EPYC, Intel Xeon).", "def2-TZVPD single points in PySCF, in four functionals in SMD water, and in ωB97M-V also in C-PCM and a vacuum, 17 runs (26 atoms): 850 to 1,333 s each on 8 vCPUs (AMD EPYC, Intel Xeon).", "relaxation of the lowest candidates by B3LYP-D4 in C-PCM water, in PySCF, 2 runs (14 to 15 atoms): 271 to 288 s each on 8 vCPUs (AMD EPYC).", "vibrations by B3LYP-D4 in C-PCM water, in PySCF, 2 runs (14 to 15 atoms): 228 to 254 s each on 16 vCPUs (AMD EPYC, Intel Xeon).", "relaxation of the lowest candidates by B3LYP-D4 in C-PCM water, in PySCF, 3 runs (8 to 11 atoms): 66 to 184 s each on 4 vCPUs (AMD EPYC).", "vibrations by B3LYP-D4 in C-PCM water, in PySCF, 3 runs (8 to 11 atoms): 79 to 162 s each on 4 vCPUs (AMD EPYC, Intel Xeon).", "search by a learned potential (OrbMol-v2) plus a model of solvation, 2 runs (8 to 9 atoms): 143 to 161 s each on 4 vCPUs (AMD EPYC).", "def2-TZVPD single points in PySCF, in four functionals in SMD water, and in ωB97M-V also in C-PCM and a vacuum, 5 runs (8 to 15 atoms): 89 to 378 s each on 4 vCPUs (AMD EPYC)."]}